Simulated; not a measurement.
{"formula": "CuAlTeSe", "space_group": "I2_12_12_1", "property": "effective masses", "method": {"name": "r²SCAN without spin–orbit coupling or phonons, as the bare bands' conductivity masses, averaged over each edge's carriers at 300 K", "program": "The DFT code and BoltzTraP2 26.3.1", "known_error": "In our tests against HSE06 with spin–orbit coupling, r²SCAN's mean masses were 8% off for the electrons of 12 semiconductors and 13% off for the holes of nine, which were mostly too light."}, "notes": ["A carrier's mass is the harmonic mean over directions.", "The distance to the next band is the least at one k-point, among the states within 0.1 eV of the edge.", "Spin–orbit coupling on its heavy atoms can change the masses markedly.", "The remaining notes are on the crystal's structure and ground state.", "r²SCAN puts Cu's and Ag's filled d levels too high, so such a compound's gap is typically 0.6 to 1.1 eV too narrow, and can close.", "With spin–orbit coupling a gap in r²SCAN is usually too narrow, so it needn't be nearer the real one than the gap without."], "structure": {"cell": {"a": 5.835, "b": 5.831, "c": 11.495}, "sites": [["Cu", "4c", 0, 0.25, 0.1362], ["Al", "4c", 0, 0.25, 0.6341], ["Te", "4b", 0.25, 0.0091, 0], ["Se", "4a", 0.7447, 0, 0.25]], "relaxed_in": "r²SCAN", "starting_structure": "a calculated one from the Open Quantum Materials Database"}, "values": {"electron_mass_mₑ": 0.19, "electron_masses_by_direction_mₑ": {"along c": 0.19, "along b": 0.19, "along a": 0.2}, "electron_density_of_states_mass_mₑ": 0.18, "effective_density_of_conduction_states_at_300_K_per_cm3": 2e+18, "conduction_bottom_at": "Γ", "distance_to_the_next_conduction_band_eV": 1.15, "hole_mass_mₑ": 0.8, "hole_masses_by_direction_mₑ": {"along c": 0.75, "along b": 0.8, "along a": 0.86}, "hole_density_of_states_mass_mₑ": 1.4, "effective_density_of_valence_states_at_300_K_per_cm3": 4.3e+19, "valence_top_at": "Γ", "distance_to_the_next_valence_band_eV": 0.0}, "ground_state": {"method": "r²SCAN", "program": "dft", "energy_above_hull_meV_per_atom": 26, "magnetic_order": "none"}, "run_times": {"this_property": ["r²SCAN single point with band energies (8 atoms, 48 k-points, bands at 48 k-points): 14 s on 4 vCPUs (AMD EPYC).", "r²SCAN single point with band energies, 5 runs (8 atoms, 48 k-points): from 10 s (bands at 320 k-points) to 18 s (bands at 252 k-points) on 16 vCPUs (AMD EPYC), summing to 75 s.", "BoltzTraP2, band interpolation and Boltzmann transport (8 atoms, 4 bands, 790 irreducible k-points): 21 s on 4 vCPUs (AMD EPYC).", "Together these used 22 vCPU-minutes."]}}